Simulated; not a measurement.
{"formula": "ScRuAl", "space_group": "Imma", "property": "electric field gradients and quadrupole couplings", "method": {"name": "r²SCAN", "program": "dft", "known_error": "In our tests on 74 crystals, none a known magnet or with a U, 83 quadrupole couplings lay typically 10% from the measured ones, but small ones can be far off, and in four salts with nearly degenerate d orbitals Fe's Mössbauer splittings were mostly 1.6 to 3 times too large."}, "notes": ["The gradients are for atoms at rest. Vzz is the tensor's principal value of largest size. A coupling is the size of eQVzz/h, for the isotope's tabulated quadrupole moment Q (Stone, IAEA, INDC(NDS)-0833, 2021).", "The gradients are those of the magnetic state, whose order, uneven filling of the orbitals or slight distortion can give a site a gradient or an asymmetry that the structure's symmetry forbids. Where it makes a site's atoms differ, the largest is given. An NQR line leaves out the hyperfine field of that order, which would split it."], "caution": "Some of these results are doubtful; see the notes after them.", "values": {"sites": {"Sc": {"Vzz_1e21_V_per_m2": 0.57, "asymmetry": 0.66, "isotope": "45Sc", "quadrupole_coupling_size_MHz": 3.04, "highest_NQR_line_MHz": 0.621}, "Ru": {"Vzz_1e21_V_per_m2": -13.8, "asymmetry": 0.36, "isotope": "101Ru", "quadrupole_coupling_size_MHz": 154, "highest_NQR_line_MHz": 45.1}, "Al": {"Vzz_1e21_V_per_m2": 3.19, "asymmetry": 0.91, "Vzz_axis": "at 88° to its shortest bond (to Ru)", "isotope": "27Al", "quadrupole_coupling_size_MHz": 11.3, "highest_NQR_line_MHz": 3.03}}}, "structure": {"cell": {"a": 5.321, "b": 5.544, "c": 6.761}, "sites": [["Sc", "4e", 0, 0.25, 0.6454], ["Ru", "4a", 0, 0, 0], ["Al", "4c", 0.25, 0.25, 0.25]], "relaxed_in": "r²SCAN", "starting_structure": "a calculated one from the Alexandria database"}, "ground_state": {"method": "r²SCAN", "program": "dft", "energy_above_hull_meV_per_atom": 42, "magnetic_order": "antiferromagnetic", "kind_of_order_is_decided_in_this_method": false}, "notes_on_the_results": {"notes": ["By Löwdin's projections, Al's p orbital along the axis of Vzz holds 0.74 electrons, and the two across it 0.87 each on average. These counts move charge from anions to cations, so they compare only between sites with like neighbours, and to about 0.03 electron. In our tests an imbalance of under 0.2 electron followed the gradient poorly.", "At Sc and Ru, a coarser mesh of k-points may change the gradient by up to a quarter, or by 0.04 × 10²¹ V/m² where it is small.", "Where the asymmetry is near 1, Vzz's sign and axis say little.", "The remaining notes are on the crystal's structure and ground state.", "Another structure of this formula, one from OQMD in space group I4mm, lies 39 meV per atom below the crystal.", "The magnetic order is undecided, since the lowest states are too close to rank with confidence. DFT often gives a metal weak moments that the real one lacks, so this one's may not be real."]}, "run_times": {"this_property": ["r²SCAN single point with electric field gradients, 2 runs (12 atoms, spin-polarised): 68 s (480 k-points) and 69 s (972 k-points) on 16 vCPUs (Intel Xeon).", "r²SCAN single point (12 atoms, 504 k-points, spin-polarised): 36 s on 16 vCPUs (AMD EPYC).", "Together these used 46 vCPU-minutes."]}}